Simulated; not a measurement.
{"formula": "In2Se", "space_group": "Pnnm", "property": "pair of antisites", "of": {"defect": "In and Se on each other's sites", "charge": 0}, "method": {"name": "r²SCAN+rVV10 supercell, relaxed in a fixed cell", "program": "dft", "known_error": "It wasn't checked against measurement; in seven tests a larger cell changed it by up to 0.34 eV, and may change it by more where the two atoms aren't neighbours or leave their sites."}, "notes": ["An element's sites are numbered in the order in which the structure lists them."], "caution": "The crystal's structure or ground state is in some doubt; see the notes after the results.", "values": {"energy_to_exchange_two_nearby_atoms_eV": null}, "structure": {"cell": {"a": 11.355, "b": 15.185, "c": 3.867}, "sites": [["In", "4g", 0.0886, 0.1136, 0], ["In", "4g", 0.1845, 0.4791, 0], ["In", "4g", 0.2573, 0.7481, 0], ["In", "4g", 0.3943, 0.1291, 0], ["Se", "4g", 0.0687, 0.3192, 0], ["Se", "4g", 0.1576, 0.9176, 0]], "relaxed_in": "r²SCAN+rVV10", "starting_structure": "a calculated one from the Materials Project"}, "ground_state": {"method": "r²SCAN+rVV10", "program": "dft", "energy_above_hull_meV_per_atom": 124, "magnetic_order": "none"}, "notes_on_the_results": {"notes": ["Its energy isn't settled. Of the 43 atoms over 5.5 Å away, it moves 8 by more than the 0.5 Å that is allowed. The largest such move is In's 1.52 Å, so the supercell may be too small for it, or the crystal unstable. The crystal itself has a lower form, into which the defect lets it relax. With both atoms back on their own sites, the supercell of 72 atoms relaxes to 10 meV per atom under the crystal, or 0.69 eV in all. There In has moved furthest, by 1.48 Å, and to within 0.1 Å the space group is P2_1. In a metal, so small a gain may come from the sampling of k-points. In a supercell of 72 atoms that repeats every 11.4 Å, the calculation gave 0.25 eV for the exchange of In2–Se2 (2.80 Å). The swap is set against the supercell relaxed without it, which lies 0.69 eV under the undistorted crystal. A lone swap's energy in this crystal may be very different, so nothing here counts as a value. A learned potential (PET-OMat) finds the crystal itself ready to distort, as DFT does, so DFT started from the undistorted crystal. Other minima weren't looked for, and one may be lower.", "The remaining notes are on the crystal's structure and ground state.", "Another structure of this formula, one from Alexandria in space group P-3m1, lies 75 meV per atom below the crystal."]}, "run_times": {"this_property": ["The learned potential PET-OMat, relaxations of a supercell with an antisite pair (72 atoms, 9 defect positions): 96 s on 16 vCPUs (AMD EPYC).", "r²SCAN+rVV10 relaxation in a fixed cell, 10 runs (72 atoms, 8 k-points): from 2.2 min (10 steps) to 5.7 min (21 steps) on 16 vCPUs (AMD EPYC), summing to 38 min.", "r²SCAN+rVV10 single point, 5 runs: from 33 s (24 atoms, 216 k-points) to 12 min (72 atoms, 72 k-points) on 16 vCPUs, summing to 33 min.", "r²SCAN+rVV10 single point (24 atoms, 24 k-points): 35 s on 4 vCPUs (AMD EPYC).", "Together these used 19 vCPU-hours.", "Its runs, timed or not, include those on the perfect crystal."]}}